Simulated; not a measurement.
{"formula": "Sc4Pd2CuAu", "space_group": "R-3m", "property": "Mössbauer parameters", "of": {"nucleus": "197Au"}, "method": {"name": "r²SCAN", "program": "dft", "known_error": "Those of linear gold(I) were 11 to 38% too small, and those of square-planar gold(III) up to 1.9 mm/s off, most of all where the measured one is near zero."}, "notes": ["Spin–orbit coupling is left out, which can move the gradients at and beside Au. In our tests it moved some heavy elements' by next to nothing, and Bi's in Bi₂Se₃ by over half.", "The line was fitted to shifts from −1.47 to +2.45 mm/s, so one outside that range may be further off."], "structure": {"cell": {"a": 4.669, "c": 22.938}, "sites": [["Sc", "6c", 0, 0, 0.1225], ["Sc", "6c", 0, 0, 0.3728], ["Pd", "6c", 0, 0, 0.2512], ["Cu", "3a", 0, 0, 0], ["Au", "3b", 0, 0, 0.5]], "relaxed_in": "r²SCAN", "starting_structure": "a calculated one from the Alexandria database"}, "values": {"sites": {"Au": {"isomer_shift_mm_per_s": null, "quadrupole_splitting_mm_per_s": -0.17, "Vzz_1e21_V_per_m2": -1.58, "asymmetry": 0, "Vzz_axis": "along c (towards a neighbouring Sc)"}}}, "ground_state": {"method": "r²SCAN", "program": "dft", "energy_above_hull_meV_per_atom": 11, "magnetic_order": "none"}, "notes_on_the_results": {"notes": ["The parameters are for atoms at rest. Velocities are for the γ ray of 77.3 keV. The splitting has the sign of eQVzz, for the ground level's tabulated quadrupole moment Q of +547 mb (Stone, IAEA, INDC(NDS)-0833, 2021).", "At Au the isomer shift comes out as +6.12 mm/s.", "By Löwdin's projections in the DFT code, Au's d orbitals hold 9.57 electrons, and dxy + dx²−y² − (dxz + dyz)/2 − dz² is 0.00, with z along the axis of Vzz. These counts move charge from anions to cations, so they compare only between sites with like neighbours, and to about 0.03 electron. A positive imbalance makes Vzz more positive, but uneven p orbitals, which aren't counted, often outweigh it.", "The isomer shift is against a source in Pt, from the density at the nucleus by a straight line that is fitted to the measured shifts of 12 sites. It misses those by nearly a fifth of their range, so the shift isn't given as a value."]}, "run_times": {"this_property": ["r²SCAN single point with electric field gradients (8 atoms, 2,916 k-points): 2.0 min on 4 vCPUs (Intel Xeon).", "r²SCAN single point with electric field gradients on a coarser k-mesh as a check (8 atoms, 1,372 k-points): 34 s on 4 vCPUs (Intel Xeon).", "r²SCAN single point (8 atoms, 784 k-points): 31 s on 4 vCPUs (AMD EPYC).", "Together these used 12 vCPU-minutes."]}}